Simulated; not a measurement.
{"formula": "Ba2CdWO6", "space_group": "C2/m", "property": "large polarons", "method": {"name": "r²SCAN, by Fröhlich's model and Feynman's solution of it, from the band masses, the Born charges and the vibrations at Γ", "program": "dft", "known_error": "In our tests on six simple semiconductors and halides, the electrons' coupling lay within 20% of the value that follows from measurements in five (listed by Devreese, arXiv:cond-mat/0004497) and was half of it in CuCl (whose measured phonon we took from memory), and holes, edges of d or f bands and compounds of Pb, Bi or Po weren't tested."}, "notes": ["Spin–orbit coupling is left out. Where the edge is made of the p, d or f levels of W, it can change a mass severalfold, and the other values change with the mass.", "Masses are in electron masses, at the polar phonons' energy from each band edge, and α is the Fröhlich coupling. The model leaves out short-range forces, which can trap a carrier whatever its α.", "Here k is in the reciprocal vectors of the cell that is given.", "The remaining notes are on the crystal's structure and ground state.", "In a wide-gap oxide of Ti, V, Nb, Ta, Mo or W, the gap in r²SCAN is typically 0 to 15% below the measured edge of absorption, by our tests.", "With spin–orbit coupling a gap in r²SCAN is usually too narrow, so it needn't be nearer the real one than the gap without."], "caution": "Some of these results are doubtful; see the notes after them.", "structure": {"cell": {"a": 10.231, "b": 5.904, "c": 5.933, "beta": 125.37}, "sites": [["Ba", "4i", 0.25, 0, 0.7492], ["Cd", "2a", 0, 0, 0], ["W", "2d", 0, 0.5, 0.5], ["O", "4i", 0.2711, 0, 0.2352], ["O", "8j", 0.0184, 0.2701, 0.2903]], "relaxed_in": "r²SCAN", "starting_structure": "a calculated one, made by putting other elements into a structure from the Materials Project or the Crystallography Open Database and relaxing it with the learned potential PET-OMat"}, "values": {"electron_frohlich_coupling": null, "electron_polaron_binding_meV": null, "electron_polaron_mass_m_e": null, "hole_frohlich_coupling": null, "hole_polaron_binding_meV": null, "hole_polaron_mass_m_e": null, "mean_longitudinal_polar_phonon_meV": 59}, "ground_state": {"method": "r²SCAN", "program": "dft", "energy_above_hull_meV_per_atom": 0, "magnetic_order": "none"}, "notes_on_the_results": {"notes": ["ε∞ is 4.45 and ε₀ is 27.6, and 1/ε∞ − 1/ε₀, as a mean over directions, is 0.188. The longitudinal polar modes that screen most lie between 25 and 89 meV. One mean stands for them only roughly.", "Electrons, at the zone-boundary point k = (1, 0, 0): the conductivity mass is 1.9, and α uses ⟨√m⟩² = 2.0. Summed over the polar modes, α is 4.13, and with a mean phonon of 59 meV the length √(ħ/2mω) is 5.7 Å. The polaron is bound by 260 meV, and its mass is 5.3. So heavy a carrier, with so short a length, may really be a small polaron, which this model doesn't describe. None of these numbers for the electrons counts as a value, since in r²SCAN another valley, or a flat stretch of the band, lies within 0.05 eV of their edge, and the model leaves that out.", "Holes, at a point near k = (0.67, 0, −0.48): the conductivity mass is 0.89, and α uses ⟨√m⟩² = 1.3. Summed over the polar modes, α is 3.37, and with a mean phonon of 59 meV the length √(ħ/2mω) is 7.0 Å. The polaron is bound by 209 meV, and its mass is 5.4. With the band's anisotropy, the coupling is taken to add to the polaron's mass as α = 5.81 would in a round band. By direction and band, the masses run from about 0.44 to 13 or more, so one mass stands for them only roughly. The polaron's mass is unsure, since at so strong a coupling it rises steeply with any error in α, and the carrier may trap itself. None of these numbers for the holes counts as a value, since in r²SCAN another valley, or a flat stretch of the band, lies within 0.05 eV of their edge, and the model leaves that out.", "The lowest vibration at Γ, at 19 cm⁻¹, is too near zero to tell whether the crystal would distort."]}, "run_times": {"this_property": ["r²SCAN DFPT Γ-point phonons, permittivity and Born charges with their ground state (10 atoms, 4×4×4 k-mesh, 4×4×4 k-mesh for the field's response in a reduced basis): 6.0 min on 16 vCPUs (AMD EPYC).", "r²SCAN single point with band energies, 7 runs (10 atoms, 4×4×4 k-mesh): from 5 s (bands at 1 k-point) to 13 s (bands at 70 k-points) on 4 vCPUs (Intel Xeon), summing to 69 s.", "r²SCAN single point with band energies (10 atoms, 4×4×4 k-mesh, bands at 197 k-points): 8 s on 16 vCPUs (Intel Xeon).", "Together these used 1.7 vCPU-hours."]}}